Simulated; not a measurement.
{"formula": "Ag6W3O8(TeO3)4", "space_group": "C2/c", "property": "point defect", "of": {"defect": "Mn on Te's site", "site_is_one_of": [["Te", "8f", 0.08, 0.3584, 0.037], ["Te", "8f", 0.2293, 0.3687, 0.6455]]}, "method": {"name": "HSE06 supercell at one k-point, with the atoms held where r²SCAN left them after a search in PBEsol, and corrected for its size", "program": "VASP 6.6.1, with our DFT code for the band gap and the permittivities, and pydefect 0.10.1 for the correction", "known_error": "Twelve levels of V to Ni in five semiconductors, none an oxide or halide, lay 0.2 eV too near the valence band on average and up to 0.75."}, "notes": ["Charges from +3 to −3 were calculated, in a supercell of 132 atoms whose images lie 11.7 Å apart. There, at one mean-value k-point, away from Γ, VASP relaxed 40 defect structures with PBEsol, and then, with r²SCAN, the best at each charge that the defect held. A relaxation stops, often at its first step in the second functional, once it is predicted to gain under 4 meV more in the first or 8 meV in the second, and that gain is counted. One that runs out of steps may have up to 50 meV left. The size correction (after Kumagai and Oba) uses a static permittivity of 17 to 28 by axis.", "Only the nearest neighbours are listed, so longer bonds may be left out.", "The remaining notes are on the crystal's structure and ground state.", "r²SCAN puts Cu's and Ag's filled d levels too high, so such a compound's gap is typically 0.8 to 1.5 eV too narrow, and can close.", "With spin–orbit coupling a gap in r²SCAN is usually too narrow, so it needn't be nearer the real one than the gap without."], "caution": "Some of these results are doubtful; see the notes after them.", "values": {"host_band_gap_eV": 3.89, "stable_charges": [2, 1, 0, -1, -2], "further_charges_may_be_stable": true, "transition_levels": [{"charges": "+2/+1", "above_valence_band_eV": 0.1, "below_conduction_band_eV": 3.79}, {"charges": "+1/0", "above_valence_band_eV": 0.11, "below_conduction_band_eV": 3.78}, {"charges": "0/-1", "above_valence_band_eV": 1.28, "below_conduction_band_eV": 2.61}, {"charges": "-1/-2", "above_valence_band_eV": 2.58, "below_conduction_band_eV": 1.31}]}, "structure": {"cell": {"a": 29.822, "b": 6.733, "c": 9.532, "beta": 91.77}, "sites": [["Ag", "8f", 0.0289, 0.1014, 0.4054], ["Ag", "8f", 0.1062, 0.15, 0.7025], ["Ag", "8f", 0.1846, 0.1819, 0.9814], ["W", "4e", 0, 0.5645, 0.25], ["W", "8f", 0.1648, 0.3074, 0.344], ["Te", "8f", 0.08, 0.3584, 0.037], ["Te", "8f", 0.2293, 0.3687, 0.6455], ["O", "8f", 0.0296, 0.3053, 0.1482], ["O", "8f", 0.0329, 0.2726, 0.6518], ["O", "8f", 0.0463, 0.4968, 0.8893], ["O", "8f", 0.0828, 0.1156, 0.9465], ["O", "8f", 0.1248, 0.1861, 0.2304], ["O", "8f", 0.1473, 0.4392, 0.8369], ["O", "8f", 0.1499, 0.2374, 0.5163], ["O", "8f", 0.2075, 0.367, 0.1743], ["O", "8f", 0.2091, 0.0567, 0.336], ["O", "8f", 0.2278, 0.4119, 0.4474]], "relaxed_in": "r²SCAN", "starting_structure": "a measured one from the Crystallography Open Database"}, "ground_state": {"method": "r²SCAN", "program": "our DFT code", "energy_above_hull_meV_per_atom": 10, "magnetic_order": "none"}, "notes_on_the_results": {"notes": ["VASP then ran HSE06 on eight of the defect's structures and on the perfect cell, with the atoms held. Those are the states that were stable in r²SCAN or might become so, with any other spin that lay lowest in PBEsol but that neither of the two could hold, and the hybrid hasn't tested any other charge. The valence-band top is the perfect cell's highest level, moved by r²SCAN's step from its k-point to the true top, and the gap of 3.9 eV is HSE06's by our DFT code. These values leave out spin–orbit coupling, which narrows the ground state's gap by 0.11 eV.", "As the Fermi level rises through the gap, the defect's charge goes from +2 to +1, then 0, then −1, then −2. (+2/+1) lies 0.10 eV above the valence-band top and 3.79 eV below the conduction-band bottom. (+1/0) lies 0.11 eV above the valence-band top and 3.78 eV below the conduction-band bottom. (0/−1) lies 1.28 eV above the valence-band top and 2.61 eV below the conduction-band bottom. (−1/−2) lies 2.58 eV above the valence-band top and 1.31 eV below the conduction-band bottom.", "Counting from the valence-band top, the study from r²SCAN's energies, in the same gap, has (+3/+2) at 0.24 eV; (+2/+1) at 0.69 eV; (+1/0) at 0.75 eV; (0/−1) at 1.74 eV; (−1/−2) at 2.84 eV.", "At a charge of +2, with one unpaired electron and 64% of the atoms' spin on one Mn, it has 4 O at 1.66 to 1.80 Å, where Te had 3 O at 1.85 to 1.94 Å, and lies 0.7 Å off the site, and one O atom has moved 0.9 Å towards the defect's site. At a charge of +1, with two unpaired electrons and 88% of the atoms' spin on one Mn, it has 4 O at 1.65 to 1.84 Å, where Te had 3 O at 1.85 to 1.94 Å, and lies 0.6 Å off the site, and one O atom has moved 0.9 Å towards the defect's site. At a charge of 0, with three unpaired electrons and 93% of the atoms' spin on one Mn, it has 4 O at 1.70 to 1.99 Å, where Te had 3 O at 1.85 to 1.94 Å, and lies 0.4 Å off the site. At a charge of −1, with four unpaired electrons and 95% of the atoms' spin on one Mn, it has 4 O at 1.78 to 2.03 Å, where Te had 3 O at 1.85 to 1.94 Å, and lies 0.6 Å off the site. At a charge of −2, with five unpaired electrons and 94% of the atoms' spin on one Mn, it has 4 O at 1.91 to 2.24 Å, where Te had 3 O at 1.85 to 1.94 Å, and lies 0.4 Å off the site.", "At a charge of +3 the run of a structure that isn't among the stable ones in r²SCAN didn't finish soundly, and is left out.", "At a charge of +1, HSE06 leaves a force of 0.8 eV/Å, net of any in the perfect cell, on an atom, so that state might gain up to some tenths of an eV by relaxing.", "At a charge of −3 at least one starting structure didn't settle, or rearranged the whole cell, and is left out. It didn't settle on every site, so a lower one may have been missed. Where Mn has a partly filled d or f shell, its levels are less sure, since its structures and spins come from semilocal functionals, and a hybrid too can misplace such a shell. At a charge of +3 a state with two unpaired electrons lay lowest in PBEsol, but had some of its charge in a band. So the one that was kept, with no unpaired electrons, may be an excited state, and that charge more stable than it seems. That near the valence-band top, and at so high a charge, (+2/+1) may not lie in the gap at all, given the error of the correction for the cell's size.", "The charge +1 is stable by only 0.01 eV, which is within this method's error, so it may not be stable at all. In the study in r²SCAN, the last hole at a charge of +2 and +1 is bound hardly more deeply, if at all, than one that traps itself in the perfect crystal, which gains 0.73 eV with its self-interaction avoided. So it may belong or pass to the host, and those charges may not be stable. In such a compound of W, HSE06's gap may be too wide as well as too narrow, and the levels' depths err with it.", "The remaining notes are on the crystal's structure and ground state.", "The ground state's band edges weren't searched for again with spin–orbit coupling, so its gap with that may be too wide."]}, "run_times": {"this_property": ["Our DFT code, r²SCAN single point (66 atoms, 15 k-points): 19 s on 16 vCPUs (AMD EPYC).", "Our DFT code, HSE06 single point with band energies (66 atoms, 6 k-points, bands at 5 k-points): 8.6 min on 32 vCPUs (AMD EPYC).", "Our DFT code, r²SCAN single point with band energies (66 atoms, 25 k-points, bands at 4 k-points): 22 s on 16 vCPUs (AMD EPYC).", "Our DFT code, r²SCAN DFPT Γ-point phonons, permittivity and Born charges with their ground state (66 atoms, 25 k-points, further k-points of its own for the field's response): 34 min on 16 vCPUs (AMD EPYC).", "pydefect, finite-size charge corrections, 47 runs: 2 to 4 s each on 4 vCPUs, summing to 2.2 min.", "Its runs, timed or not, include those on the perfect crystal, and the semilocal search for the defect's structures."]}}